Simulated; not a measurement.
{"formula": "Mn2CrF6", "space_group": "P4_2/mnm", "property": "orbital make-up of the electronic states", "method": {"name": "r²SCAN+U (U = 1.7 eV on Mn and 1 eV on Cr), with Löwdin's projections of the states", "program": "our DFT code", "known_error": "In our tests on eleven compounds of Cr to Ni, VASP's U, which acts on other orbitals than our DFT code's, gave the d states 1 to 9 points more of the valence edge, in one made the lowest empty state another band's, and moved the d states' centre up by up to 0.4 eV and the anion's p down by up to 0.6 in the five where those were compared, while another choice of orbitals often changes a share by 10 to 60% of itself."}, "notes": ["Our DFT code projects the states on free atoms' orbitals, made orthogonal by Löwdin's method, and our own script averages over energy, so counts and shares are approximate.", "A shell's centre is the mean energy of the middle 80% of its filled states, over all its element's atoms, and its marks are the means around their 10% and 90% points. Its count includes its share of the bonds, so a formally empty shell has one too.", "What a shell has below the lowest energy that is counted, as in the 2s bands of N, O and F, is left out, so its count can be short.", "Energies are from the valence-band top, and states are counted down to −12 eV. A shell may have gaps between its marks, so its centre is a mean and needn't be a level. Weight in a distant band can pull a mark far out, and the centre too.", "The U lowers the filled states of the shell that it acts on and raises the empty ones, so these figures depend on its size.", "The shares of the highest filled and the lowest empty state are means over any states that are degenerate with them. Those within 0.3 eV can differ, since a flatter band nearby can outweigh that state.", "The rest of the states lies in shells that aren't named, such as most elements' outer s, or in no orbital, as between the atoms. At the lowest empty state it is so large that the named shells are a poor description. Most metals' empty p shells aren't projected on, so their neighbours' counts and shares take in part of that weight.", "The remaining notes are on the crystal's structure and ground state.", "In our tests on five chlorides and bromides, the gap in r²SCAN with a U was up to 1.5 eV too narrow. We have tested no fluoride, whose gap may be several eV too narrow.", "r²SCAN+U can choose the wrong magnetic order, or give one to a crystal that really has none."], "caution": "The crystal's structure or ground state is in some doubt; see the notes after the results.", "structure": {"cell": {"a": 4.79, "c": 10.18}, "sites": [["Mn", "4e", 0, 0, 0.3334], ["Cr", "2a", 0, 0, 0], ["F", "4f", 0.2955, 0.2955, 0], ["F", "8j", 0.305, 0.305, 0.3309]], "relaxed_in": "r²SCAN+U (U = 1.7 eV on Mn and 1 eV on Cr)", "starting_structure": "a calculated one from the Alexandria database"}, "values": {"filled_shells": {"Mn 3d": {"electrons_per_atom": 5.1, "centre_eV": -3.71, "lower_mark_eV": -7.1, "upper_mark_eV": -2.2}, "Cr 3d": {"electrons_per_atom": 4.3, "centre_eV": -1.79, "lower_mark_eV": -6.7, "upper_mark_eV": 0.0}, "F 2p": {"electrons_per_atom": 5.7, "centre_eV": -6.48, "lower_mark_eV": -7.8, "upper_mark_eV": -4.8}}, "shares_within_0.3_eV_of_the_valence_band_top_percent": {"Cr 3d": 81, "F 2p": 14, "Mn 3d": 1, "the rest": 4}, "shares_within_0.3_eV_of_the_conduction_band_bottom_percent": {"Cr 3d": 77, "F 2p": 9, "Mn 3d": 4, "the rest": 10}, "shares_of_the_highest_filled_state_percent": {"Cr 3d": 81, "F 2p": 14, "Mn 3d": 1, "the rest": 4}, "shares_of_the_lowest_empty_state_percent": {"Cr 3d": 37, "F 2p": 4, "Mn 3d": 4, "the rest": 55}}, "ground_state": {"method": "r²SCAN+U", "program": "our DFT code", "energy_above_hull_meV_per_atom": 25, "magnetic_order": "antiferromagnetic"}, "notes_on_the_results": {"notes": ["The remaining notes are on the crystal's structure and ground state.", "The lowest calculated mixture of competing phases rests on the fitted energy of Cr, with which that metal's compounds are usually off by 0.1 eV for each of its atoms, and seldom by over 0.3. Alloys and other metal-rich compounds of Cr are left out in r²SCAN+U, and one of them might lower the mixture.", "The electrons with a U may settle in several states, and this is the lowest that a search found in this cell."]}, "run_times": {"this_property": ["Our DFT code, r²SCAN+U single point with density of states (18 atoms, 108 k-points, 864-point k-mesh for the density of states, spin-polarised): 65 s on 16 vCPUs (AMD EPYC)."]}}